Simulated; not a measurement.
{"formula": "Ti6Ru7Al16", "space_group": "Fm-3m", "property": "magnetic ground state among collinear orders", "method": {"name": "r²SCAN", "program": "dft", "known_error": "On metals with no moment on V to Ni or in an f shell in our tests, it told rightly whether a magnet has a net moment or is an antiferromagnet in 4 of 7, gave moments to 7 of 18 that have no magnetic order, and made weak magnets' moments several times too large. Its competing phases and elements may have used one too. Put on one zero, their energies agreed within 0.13 meV per atom in nine of ten, but about one magnetic run in fifty ended in another state."}, "notes": ["The moments are spins alone, and a site's is that within a sphere whose radius is about 0.4 of its atom's shortest bond.", "A label such as Ru2 counts that element's sites, in the structure's order.", "r²SCAN can give a metal moments that are too large, or that the real one lacks, and can choose the wrong order."], "caution": "Some of these results are doubtful; see the notes after them.", "structure": {"cell": {"a": 12.073}, "sites": [["Ti", "24e", 0.2905, 0, 0], ["Ru", "4a", 0, 0, 0], ["Ru", "24d", 0, 0.25, 0.25], ["Al", "32f", 0.12, 0.12, 0.12], ["Al", "32f", 0.3414, 0.3414, 0.3414]], "relaxed_in": "r²SCAN", "starting_structure": "a calculated one from the Materials Project"}, "values": {"magnetic_order": "antiferromagnetic", "kind_of_order_is_decided_in_this_method": false, "net_moment_μB_per_formula_unit": 0.0, "site_moments_μB": {"Ti": [0.6, -0.6, 0.54, -0.54], "Ru2": [0.11, -0.11, 0.0]}, "list_of_orders": [{"order": "the ground state's order (spins opposed in none of the Ti–Ti pairs at 3.51 Å, none at 4.97 Å and 2/3 at 5.02 Å)", "energy_meV_per_magnetic_atom": -4.7}, {"order": "parallel spins", "energy_meV_per_magnetic_atom": 0}, {"order": "spins opposed in none of the Ti–Ti pairs at 3.51 Å, none at 4.97 Å and half at 5.02 Å", "energy_meV_per_magnetic_atom": 2.8}, {"order": "spins opposed in half of the Ti–Ti pairs at 3.51 Å, all at 4.97 Å and half at 5.02 Å (0.4 μB on Ti)", "energy_meV_per_magnetic_atom": 25}]}, "ground_state": {"method": "r²SCAN", "program": "dft", "energy_above_hull_meV_per_atom": 97}, "notes_on_the_results": {"notes": ["By their coarse meshes of k-points, the list's energies can be several meV off.", "The magnetic order is undecided, since the lowest states are too close to rank with confidence. One of them has a net moment of 5.5 μB per formula unit, and the values are for another. Spins are parallel out to 3.58 Å, and opposed in 2/3 of the Ti–Ti pairs at 4.96 Å and in none at 5.06 Å. The spins form (100) layers 1.0 to 2.5 Å apart, three up and three down.", "This is the lowest state found from 12 collinear starts. The list's distances and energies, per Ti, are from rougher runs with fewer k-points, on the structure relaxed from parallel spins. With the two compared states relaxed and with the full k-points, this state lies 3.1 meV per Ti below parallel spins. The list leaves out further states, from +28 up.", "In its magnetic order, a distortion strains the crystal by up to 0.2% and shifts atoms by up to 0.01 Å, which is averaged out in the structure that is given."]}}